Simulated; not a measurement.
{"formula": "BP", "space_group": "F-43m", "property": "relaxed structure and ground state", "method": {"name": "rev-vdW-DF2", "program": "VASP 6.6.1", "in_general": "The crystal is relaxed with density functional theory in VASP, a plane-wave PAW code, using rev-vdW-DF2, a nonlocal van der Waals functional, with spin. DFT starts from a learned potential's guess (PET-MAD or PET-OMat) where that lies near the starting structure, and from the starting structure too where the guess goes far. A few collinear magnetic orders are tried wherever a moment survives, and the relaxation keeps the starting symmetry unless such an order lowers it. All this is at 0 K, for perfectly ordered crystals, without zero-point energy, spin–orbit coupling or a Hubbard U. VASP gives the energies, forces and stresses, and our own optimiser moves the atoms and the cell, with the stress corrected for the finite cutoff."}, "structure": {"cell": {"a": 4.542}, "sites": [["B", "4a", 0, 0, 0], ["P", "4c", 0.25, 0.25, 0.25]], "relaxed_in": "rev-vdW-DF2", "starting_structure": "a measured one from the Crystallography Open Database", "before_relaxation": {"space_group": "F-43m", "cell": {"a": 4.55}, "sites": [["B", "4a", 0, 0, 0], ["P", "4c", 0.25, 0.25, 0.25]]}}, "values": {"volume_Å3_per_atom": 11.71, "density_g_per_cm3": 2.96, "formation_energy_eV_per_atom": -0.448, "band_gap_eV": 1.28, "least_direct_gap_eV": 3.44, "magnetic_order": "none"}, "measured": ["Measured at an unlisted temperature: a = 4.538 Å (Wyckoff, Crystal Structures, volume 1, 1963; COD 9008835). The relaxed volume is 0.3% larger.", "The calculation began from the structure of COD 1541726 (Nature (London) 179, 1075, 1957)."], "notes_on_the_results": {"notes": ["Relaxed BP: space group F-43m, 2 atoms in the primitive cell, 11.71 Å³ per atom, 2.96 g/cm³", "Neighbours: B has 4 P at 1.97 Å. P has 4 B at 1.97 Å.", "Formation energy: −0.448 eV per atom, from α-rhombohedral B (space group R-3m) and black P (space group Cmce; measured enthalpies start from red P or else from white P, which lies higher).", "Magnetism: no moments survive from a start with parallel spins.", "Band gap (rev-vdW-DF2): 1.28 eV, indirect, from Γ to a point near k = (0.82, 0, 0). The least direct gap is 3.44 eV, at Γ. Here k is in the reciprocal axes of the conventional cell."]}, "run_times": {"this_calculation": ["VASP, rev-vdW-DF2 single point, 2 runs (2 atoms): 7 s (6×6×6 k-mesh, spin-polarised, light settings) and 7 s (9×9×9 k-mesh) on 16 vCPUs.", "The learned potential PET-OMat, finite-difference Hessian to precondition DFT's relaxation (2 atoms): 8 s on 4 vCPUs (AMD EPYC).", "VASP, rev-vdW-DF2 relaxation (2 atoms, 6×6×6 k-mesh, 3 steps): 10 s on 16 vCPUs (AMD EPYC).", "VASP, rev-vdW-DF2 single point with band energies (2 atoms, 7×7×7 k-mesh, bands at 116 k-points): 14 s on 16 vCPUs (AMD EPYC).", "Together these used 11 vCPU-minutes."]}}